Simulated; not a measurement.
{"formula": "CsKSiSe2S", "space_group": "C2/m", "property": "electric field gradients and quadrupole couplings", "method": {"name": "r²SCAN+rVV10", "program": "dft", "known_error": "In our tests on 74 crystals, 83 quadrupole couplings of various elements lay typically 10% from the measured ones, and within 25% four times in five, though small ones can be far off."}, "notes": ["The gradients are for atoms at rest. Vzz is the tensor's principal value of largest size. A coupling is the size of eQVzz/h, for the isotope's tabulated quadrupole moment Q (Stone, IAEA, INDC(NDS)-0833, 2021). A site's number counts its element's sites in the structure's order.", "The remaining notes are on the crystal's structure and ground state.", "The gap in r²SCAN+rVV10 is typically 20 to 30% too narrow, by our tests."], "caution": "Some of these results are doubtful; see the notes after them.", "values": {"sites": {"Cs": {"Vzz_1e21_V_per_m2": 4.58, "asymmetry": 0.94, "isotope": "133Cs", "quadrupole_coupling_size_MHz": 0.38, "highest_NQR_line_MHz": 0.074}, "K": {"Vzz_1e21_V_per_m2": 0.82, "asymmetry": 0.43, "Vzz_axis": "at 44° to its shortest bond (to Se)", "isotope": "39K", "quadrupole_coupling_size_MHz": 1.2, "highest_NQR_line_MHz": 0.617}, "Si": {"Vzz_1e21_V_per_m2": -2.89, "asymmetry": 0.84}, "Se1": {"Vzz_1e21_V_per_m2": 29.8, "asymmetry": 0.21}, "Se2": {"Vzz_1e21_V_per_m2": 30.1, "asymmetry": 0.1}, "S": {"Vzz_1e21_V_per_m2": -12.1, "asymmetry": 0.58, "isotope": "33S", "quadrupole_coupling_size_MHz": 20.4, "highest_NQR_line_MHz": 10.7}}}, "structure": {"cell": {"a": 13.855, "b": 7.023, "c": 10.105, "beta": 128.55}, "sites": [["Cs", "4i", 0.2089, 0, 0.8228], ["K", "4i", 0.4184, 0, 0.6426], ["Si", "4i", 0.1168, 0, 0.18], ["Se", "4i", 0.1153, 0, 0.3977], ["Se", "4i", 0.3032, 0, 0.2476], ["S", "4g", 0, 0.2306, 0]], "relaxed_in": "r²SCAN+rVV10", "starting_structure": "a calculated one from the Open Quantum Materials Database"}, "ground_state": {"method": "r²SCAN+rVV10", "program": "dft", "energy_above_hull_meV_per_atom": 5, "magnetic_order": "none"}, "notes_on_the_results": {"notes": ["Where the asymmetry is near 1, Vzz's sign and axis say little.", "The remaining notes are on the crystal's structure and ground state.", "The crystal's relaxation began in space group P-1 with 12 atoms in the primitive cell, and ended within 0.03 Å of the higher symmetry of space group C2/m."]}, "run_times": {"this_property": ["r²SCAN+rVV10 single point with electric field gradients (12 atoms, 120 k-points): 17 s on 16 vCPUs (Intel Xeon)."]}}